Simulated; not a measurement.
{"material": "amorphous Si₆₀Al₂₇B₁₃ oxide", "family": "silicate glasses and oxynitrides", "design": {"base": "Si", "second": "B", "second_percent": 13, "third": "Al", "third_percent": 27, "fourth": null, "fourth_percent": 0, "nitrogen": 0}, "nominal_atomic_percent": {"Al": 9.64, "B": 4.64, "O": 64.29, "Si": 21.43}, "method": "The learned potential PET-MAD-S 1.6 cooled 6 melts of about 98 atoms (starting temperature 4000 to 4500 K) at 110 to 120 K/ps, with its pressure corrected to DFT's, to 45% of their starting temperature, and then to 300 K in a few ps. r²SCAN+rVV10 then relaxed each glass's atoms and volume at 0 K. Springs kept the hot anions from pairing. So fast a quench leaves more disorder than a real glass has, and the composition may really crystallise or unmix. VASP then calculated the cells in r²SCAN+rVV10 at one k-point, without spin. A learned potential proposes how the ions follow a strain or a field, and directions in which it slides are pinned. That can leave one cell's modulus a fifth too high. The moduli are Voigt's averages, an upper bound. Neighbours are counted within 1.32 times the cation's usual distance to its three nearest anions, and their means are over the cations. The mean bond length averages each kind of bond's median. The formation energy is from the elements' crystals and molecules, with no correction. The electrons' responses are plain r²SCAN's. The spectrum is of independent electrons on a finer mesh, with the empty bands raised by HSE06's shift. Tauc's line is fitted where α is 30,000 to 200,000 per cm, and no gap is given where it ends well below the cells' lowest transitions. The index is at 633 nm, from ε∞ in a finite field, with that spectrum's dispersion.", "check_against_measurements": {"summary": "Against measurements on dense films and bulk glasses of oxides and oxynitrides, this method's mean error, and its root-mean-square error in a change, were: density 1% low and 5% (45 cases); Young's modulus 18% low and 21% (29 cases); index 1% high and 3% (34 cases); dielectric constant κ 3% low and 37% (76 cases); Tauc gap 13% low and 23% (31 cases, and 1 with no value). Over amorphous materials of all sorts, they were 1% high and 2% for 50 bond lengths, and 1% high and 13% for 53 coordination numbers. No formation energy or thermal conductivity was compared.", "properties": {"density": {"bar": "met", "least_change_taken_as_resolved": "12%"}, "Young's modulus": {"bar": "missed, with an error in a change of 21% (23% among films), against a bar of 11% and 64% for predicting no change", "least_change_taken_as_resolved": "26%"}, "refractive index": {"bar": "missed, with an error in a change of 4.1% among films, against a bar of 3.5% and 19% for predicting no change", "least_change_taken_as_resolved": "7%"}, "dielectric constant κ": {"bar": "missed, with an error in a change of 37% (45% among films), against a bar of 15% and 90% for predicting no change", "least_change_taken_as_resolved": "57%"}, "Tauc gap": {"bar": "missed, with an error in a change of 23%, against a bar of 9% and 39% for predicting no change", "least_change_taken_as_resolved": "26%"}, "mean bond length": {"bar": "missed, with an error in a change of 2.7% among films, against a bar of 2% and 22% for predicting no change", "least_change_taken_as_resolved": "4%"}, "mean coordination number": {"bar": "missed, with an error in a change of 13% (15% among films), against a bar of 10% and 69% for predicting no change", "least_change_taken_as_resolved": "17%"}}}, "density_g_per_cm3": {"mean": 2.331, "standard_error": 0.052, "cells": 5}, "youngs_modulus_gpa": {"mean": 70.974, "standard_error": 4.439, "cells": 5}, "refractive_index": {"mean": 1.509, "standard_error": 0.016, "cells": 3}, "static_dielectric_constant": {"mean": 4.545, "standard_error": 0.155, "cells": 3}, "tauc_gap_ev": {"mean": 6.971, "standard_error": 0.096, "cells": 3}, "mean_coordination": {"mean": 3.92, "standard_error": 0.025, "cells": 5}, "mean_bond_length_angstrom": {"mean": 1.636, "standard_error": 0.006, "cells": 5}, "formation_energy_ev_per_atom": {"mean": -2.946, "standard_error": 0.009, "cells": 5}, "neighbours": {"Al": {"O": {"number": 4.146, "median_distance_angstrom": 1.764}}, "B": {"O": {"number": 3.045, "median_distance_angstrom": 1.369}}, "O": {"Al": {"number": 0.632, "median_distance_angstrom": 1.764}, "B": {"number": 0.213, "median_distance_angstrom": 1.369}, "Si": {"number": 1.333, "median_distance_angstrom": 1.617}}, "Si": {"O": {"number": 4.0, "median_distance_angstrom": 1.617}}}, "spectrum": {"note": "Near and below the gap it includes the defect states that so fast a quench leaves.", "photon_energy_ev": [6.0, 6.5, 7.0, 7.5, 8.0, 8.5, 9.0, 9.5, 10.0], "epsilon_2": [0.0, 0.003, 0.023, 0.08, 0.165, 0.337, 0.54, 0.788, 1.134]}, "notes_on_the_results": {"remarks": ["Cell 3 gave no relaxation. The relaxation stalled.", "HSE06's highest filled and lowest empty levels at Γ, which may be a defect's, lie 6.30, 6.30, 6.18 eV apart in the cells. It puts the six levels on each side of the gap 1.17 eV further apart, on average, than r²SCAN does.", "Tauc's line is fitted to the cells' mean r²SCAN spectrum of independent electrons, raised by that much, where α is 30,000 to 200,000 cm⁻¹. α first reaches 10,000 cm⁻¹ at 7.30 eV and 100,000 cm⁻¹ at 8.65 eV.", "The cells' own indices are 1.535, 1.480, 1.512, and those cells' mean density is 2.366 g/cm³."]}, "run_times": ["melt and quench on the learned potential PET-MAD-S 1.6, 6 runs (98 atoms): 4,303 to 10,274 s each on 4 vCPUs (AMD EPYC, Intel Xeon).", "r²SCAN+rVV10 relaxation in VASP, 6 runs (98 atoms): 198 to 722 s each on 16 vCPUs (AMD EPYC, Intel Xeon).", "r²SCAN response to a field in VASP, 3 runs (98 atoms): 831 to 1,551 s each on 16 vCPUs (AMD EPYC, Intel Xeon).", "r²SCAN+rVV10 force constants in VASP, 3 runs (98 atoms): 342 to 700 s each on 16 vCPUs (AMD EPYC, Intel Xeon).", "r²SCAN+rVV10 elastic constants in VASP, 5 runs (98 atoms): 583 to 1,071 s each on 16 vCPUs (AMD EPYC, Intel Xeon).", "HSE06 levels in VASP, 3 runs (98 atoms): 135 to 148 s each on 16 vCPUs (AMD EPYC).", "r²SCAN optical spectrum in VASP, 3 runs (98 atoms): 440 to 607 s each on 16 vCPUs (AMD EPYC, Intel Xeon).", "r²SCAN response to a field in VASP (again, by damped steps, as the Born charges had missed their sum rule) (98 atoms): 1,138 s on 16 vCPUs (Intel Xeon)."]}